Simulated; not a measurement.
{"formula": "HgFeF6", "space_group": "P-1", "property": "refractive index and optical absorption", "method": {"name": "r²SCAN+U by independent particles, moved to HSE06's gap, without excitons, local fields, phonons or spin–orbit coupling", "program": "dft", "known_error": "We have no test on magnets, and in our tests on 54 other crystals with direct gaps over 1.2 eV, it missed the refractive index measured below the gap by 3% on average."}, "notes": ["Spin–orbit coupling, which is left out, narrows the band gap by an estimated 0.05 eV, and may move the onsets by as much.", "The onsets share the error of HSE06's gap. In our tests on 44 magnetic insulators of 3d metals, HSE06 missed the measured gap, mostly an edge of absorption, by 0.7 eV on average, and was usually too wide.", "The remaining notes are on the crystal's structure and ground state.", "In our tests on five chlorides and bromides, the gap in r²SCAN with a U was up to 1.5 eV too narrow. We have tested no fluoride, whose gap may be several eV too narrow.", "r²SCAN+U can choose the wrong magnetic order, or give one to a crystal that really has none.", "With a U, an order of the d orbitals can distort a crystal far more than it really does."], "caution": "Some of these results are doubtful; see the notes after them.", "values": {"refractive_index_at_long_wavelengths": 1.86, "electronic_permittivity": 3.45, "refractive_index_at_589_nm": 2.08, "refractive_index_at_589_nm_by_polarisation": {"at 53° from a": 1.76, "at 28° from c": 2.08, "at 44° from a": 2.37}, "birefringence_at_long_wavelengths": 0.303, "birefringence_at_589_nm": 0.613, "abbe_number": null, "onset_of_direct_absorption_at_1_per_μm_eV": 2.36, "onset_above_band_gap_eV": 0.13, "onset_of_direct_absorption_at_10_per_μm_eV": 2.44, "direct_absorption_at_589_nm_per_μm": 0, "efficiency_of_an_ideal_solar_cell_0.5_μm_thick_by_direct_absorption_percent": 14.0}, "structure": {"cell": {"a": 5.093, "b": 5.155, "c": 5.489, "alpha": 65.54, "beta": 67.44, "gamma": 61.76}, "sites": [["Hg", "1a", 0, 0, 0], ["Fe", "1h", 0.5, 0.5, 0.5], ["F", "2i", 0.1555, 0.4414, 0.7154], ["F", "2i", 0.2611, 0.8935, 0.2634], ["F", "2i", 0.466, 0.7044, 0.7114]], "relaxed_in": "r²SCAN+U (U = 2.5 eV on Fe)", "starting_structure": "a calculated one, made by putting other elements into a structure from the Materials Project or the Crystallography Open Database and relaxing it with the learned potential PET-OMat"}, "ground_state": {"method": "r²SCAN+U", "program": "dft", "energy_above_hull_meV_per_atom": 28, "magnetic_order": "antiferromagnetic", "kind_of_order_is_decided_in_this_method": false}, "notes_on_the_results": {"notes": ["Every transition is moved up by 1.34 eV, which makes the least direct gap 2.36 eV, as in HSE06. The band gap in HSE06 is 2.22 eV, and without phonons nothing is absorbed between the two.", "The transition across r²SCAN+U's least direct gap is weak: its Kane energy 2|p|²/m is 0.18 eV, as a mean over polarisations. No transition at that point up to 3.0 eV higher has a mean Kane energy of 1 eV. But absorption is strong just above that gap, so the transition across the least direct gap doesn't describe the edge.", "Some polarisation reaches 1 per μm at 2.36 eV, and at 2.54 eV all of them do, a spread of 0.18 eV. The first polarisation lies at 47° from b and the last at 45° from b, 87° apart.", "Up to 9 eV, the mean ε₂, smoothed by 0.1 eV, has 6 peaks, of which the lowest in energy and the most prominent are 2.6 at 2.8 eV, 2.0 at 4.4 eV, 3.6 at 5.4 eV and 3.0 at 6.4 eV.", "The mean index rises by 0.1390 from 656 to 486 nm, for an Abbe number of 7.8, which doesn't count, since the crystal absorbs at or near those wavelengths.", "Sunlight (AM1.5G) offers 10.2 mA/cm² above the band gap of 2.22 eV, of which a film 500 nm thick on a mirror, with no reflection at its front, absorbs 7.9 by direct transitions. With only the radiative loss of a perfect absorber with that gap, a film's efficiency would be 14.0%. That is as uncertain as the absorption near the edge.", "The shift exceeds the gap that it corrects, so the strength of the absorption near the edge is uncertain. Where that absorption is strong, the index is uncertain too, even at long wavelengths. In a magnet one shift for all transitions is crude, and those within an ion's own shell, which colour many such crystals, are missing. Local fields would lower the index and the absorption most for light polarised perpendicular to its chains. If p, d or f levels of Hg form a band edge, spin–orbit coupling mixes them, which can brighten a weak or forbidden transition, though not one that parity forbids, and can shrink the spread between polarisations.", "The remaining notes are on the crystal's structure and ground state.", "The crystal's relaxation began in space group R-3 with 8 atoms in the primitive cell, and didn't keep that symmetry.", "The magnetic order is undecided, since the lowest states are too close to rank with confidence.", "The gap depends on the order: in r²SCAN+U and on the same k-points, another state, with a net moment of 4.0 μB per formula unit, has a gap that is 0.31 eV narrower.", "Against the structure on which the magnetic orders were first compared, the lowest one's relaxation strains the crystal by up to 5.4% and shifts atoms by up to 0.17 Å."]}, "run_times": {"this_property": ["HSE06 single point with band energies (16 atoms, 32 k-points, bands at 2 k-points, spin-polarised): 26 s on 16 vCPUs (AMD EPYC).", "r²SCAN+U single point with independent-particle optics (16 atoms, 192 k-points, 48-point k-mesh for the optics, 137 bands, k·p interpolation between the k-points, spin-polarised): 39 s on 16 vCPUs (AMD EPYC).", "r²SCAN+U single point with independent-particle optics (16 atoms, 192 k-points, 1 k-point for the optics, 31 empty bands, spin-polarised): 67 s on 16 vCPUs (AMD EPYC).", "Together these used 35 vCPU-minutes."]}}